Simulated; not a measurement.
{"formula": "Ba4CaSe5", "space_group": "R-3m", "property": "band gap", "method": {"name": "HSE06, without phonons or spin–orbit coupling, but for the values that name the coupling", "program": "dft", "known_error": "In our tests on 150 semiconductors to which it gave 1 to 4 eV, HSE06 missed the measured gap by 0.3 eV on average, and was up to about 1 eV too narrow in ionic ones."}, "notes": ["The change that spin–orbit coupling makes to the gap is from HSE06 made self-consistent with it.", "In our tests on 16 gaps under 4 eV, HSE06 with the coupling was 0.2 eV narrower than measured on average, and it can be 1 eV narrower in an ionic crystal.", "Coordinates of k are in the reciprocal axes of the conventional cell."], "values": {"band_gap_eV": 2.71, "gap_type": "indirect", "valence_top_at": "Γ", "conduction_bottom_at": "zone-boundary point k = (0, 0.5, 1)", "least_direct_gap_eV": 3.11, "least_direct_gap_at": "zone-boundary point k = (0, 0.5, 1)", "band_gap_with_spin_orbit_eV": 2.59, "least_direct_gap_with_spin_orbit_eV": 2.94}, "structure": {"cell": {"a": 4.571, "c": 56.197}, "sites": [["Ba", "6c", 0, 0, 0.2013], ["Ba", "6c", 0, 0, 0.396], ["Ca", "3a", 0, 0, 0], ["Se", "3b", 0, 0, 0.5], ["Se", "6c", 0, 0, 0.0974], ["Se", "6c", 0, 0, 0.3053]], "relaxed_in": "r²SCAN+rVV10", "starting_structure": "a calculated one from the Alexandria database"}, "ground_state": {"method": "r²SCAN+rVV10", "program": "dft", "energy_above_hull_meV_per_atom": 27, "band_gap_eV": 2.22, "magnetic_order": "none"}, "run_times": {"this_property": ["HSE06 single point with band energies (10 atoms, 25 k-points, bands at 3 k-points): 21 s on 16 vCPUs (AMD EPYC).", "r²SCAN+SOC single point with band energies (10 atoms, 25 k-points, with a search for the band edges over many further k-points): 28 s on 16 vCPUs (AMD EPYC).", "HSE06+SOC single point with band energies (10 atoms, 25 k-points, bands at 1 k-point): 1.7 min on 32 vCPUs (AMD EPYC).", "r²SCAN single point, 2 runs (10 atoms): 6 s (25 k-points) and 10 s (128 k-points) on 4 vCPUs (AMD EPYC).", "r²SCAN single point with band energies, 2 runs (10 atoms, 25 k-points): 7 s (bands at 9 k-points) and 11 s (bands at 35 k-points) on 4 vCPUs (AMD EPYC).", "Together these used 70 vCPU-minutes."]}}